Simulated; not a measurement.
{"formula": "Ac2CuIrO8", "space_group": "P-1", "property": "band gap", "method": {"name": "HSE06, without phonons or spin–orbit coupling", "program": "The DFT code (and the DFT code for the ground state's spin–orbit coupling)", "known_error": "In our one test on a magnet of a 4d or 5d metal HSE06's gap was about 2 eV wider than the measured one, and in 44 magnetic insulators of 3d metals it missed by 0.7 eV on average."}, "notes": ["Whether the gap is direct is judged in the zone of the magnetic cell, which is twice as large as the crystal's primitive cell and folds its bands.", "HSE06 with spin–orbit coupling isn't set up here for magnets.", "Spin–orbit coupling, which is left out, may change this gap.", "An atomic sphere holds only a third to three quarters of a 4d or 5d ion's spin.", "The remaining notes are on the crystal's structure and ground state.", "r²SCAN binds monovalent Cu in oxides too weakly against divalent Cu and the metal, by about 0.1 eV for each Cu atom in our test against measurement. So it makes Cu₂O unstable against CuO and Cu, though the real one is stable.", "The ground state's two gaps alone don't show whether spin–orbit coupling has inverted the bands.", "The magnetic orders were compared without spin–orbit coupling, which is strong on Ir, and can change which is lowest.", "r²SCAN can choose the wrong magnetic order, or give one to a crystal that really has none."], "caution": "Some of these results are doubtful; see the notes after them.", "values": {"band_gap_eV": 1.04, "gap_type": "indirect", "least_direct_gap_eV": 1.08, "band_gap_with_spin_orbit_eV": null, "sizes_of_the_largest_moments_within_atomic_spheres_μB": {"Ir": 0.73, "O": 0.33}}, "structure": {"cell": {"a": 5.595, "b": 5.945, "c": 6.382, "alpha": 80.22, "beta": 83.34, "gamma": 67.19}, "sites": [["Cu", "1a", 0, 0, 0], ["Ac", "2i", 0.3865, 0.3426, 0.2773], ["Ir", "1b", 0, 0, 0.5], ["O", "2i", 0.1404, 0.0651, 0.219], ["O", "2i", 0.2364, 0.6698, 0.5236], ["O", "2i", 0.2466, 0.0883, 0.6124], ["O", "2i", 0.2626, 0.7035, 0.0038]], "relaxed_in": "r²SCAN", "starting_structure": "a calculated one from the Alexandria database"}, "ground_state": {"method": "r²SCAN", "program": "The DFT code, and the DFT code for spin–orbit coupling, in r²SCAN's locally collinear form", "energy_above_hull_meV_per_atom": 105, "band_gap_eV": 0.08, "band_gap_with_spin_orbit_eV": 0.12, "magnetic_order": "antiferromagnetic"}, "notes_on_the_results": {"notes": ["HSE06 can hold up moments and open a false gap in a compound of a 4d or 5d metal that is really a metal, as many ruthenates and molybdates are.", "The remaining notes are on the crystal's structure and ground state.", "Started from a learned potential's guess instead, DFT relaxes the crystal into another form, with space group P-1 and 14.21 Å³ per atom, which is 4 meV per atom lower.", "The two runs' gaps are 0.12 eV with the coupling and 0.09 eV without it. The gap with the coupling is given as it stands, so its difference from the ground state's own gap includes the change of PAW data. The spins' common axis was held where it started, and another may be lower in energy.", "With spin–orbit coupling, Ir's spin density can point many ways within each atom, and r²SCAN has no unique form for that. The run with it takes the locally collinear form, which follows the spin's direction at each point. The gap and Ir's spin can depend strongly on that choice, and on the code. The projected form, which is the DFT code's default and takes only the spin along one axis, tends to give narrower gaps, and the multicollinear form wider ones. None is known to be the most accurate."]}, "run_times": {"this_property": ["HSE06 single point with band energies, 2 runs (24 atoms, 12 k-points, spin-polarised): 49 s (bands at 7 k-points) and 68 s (bands at 4 k-points) on 32 vCPUs."]}}